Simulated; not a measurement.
{"formula": "LiAgHfTe3", "space_group": "P2_1/m", "property": "relaxed structure and formation energy", "method": {"name": "r²SCAN+rVV10", "program": "dft"}, "notes": ["A learned potential took the relaxation's first steps, and DFT finished it. No distortion of lower symmetry was looked for, except any that an order of spins or orbitals brings, so the crystal may be unstable against one.", "The values with spin–orbit coupling rest on a further run, with no atom moved. All the others leave it out.", "The hull is built from a list of measured and predicted phases of these elements, in the same method. Most of those were relaxed by a learned potential and then loosely by DFT, which in a few left the potential's cell as it was.", "In our tests the cohesive energies of 22 transition metals missed by 0.4 eV per atom on average, and a compound carries its elements' errors in proportion.", "A label such as Te1 counts that element's sites, in the structure's order.", "The formation energy is relative to bcc Li, fcc Ag, hcp Hf and trigonal Te.", "Our list of phases has no other structure of this formula, so none was compared.", "r²SCAN+rVV10 puts Cu's and Ag's filled d levels too high, so such a compound's gap is typically 0.6 to 1.1 eV too narrow, and can close.", "With spin–orbit coupling a gap in r²SCAN+rVV10 is usually too narrow, so it needn't be nearer the real one than the gap without."], "caution": "Some of these results are doubtful; see the notes after them.", "structure": {"cell": {"a": 8.169, "b": 4.087, "c": 9.898, "beta": 104}, "sites": [["Li", "2e", 0.1675, 0.25, 0.1756], ["Ag", "2e", 0.4202, 0.25, 0.9065], ["Hf", "2e", 0.8084, 0.25, 0.3246], ["Te", "2e", 0.4182, 0.25, 0.6328], ["Te", "2e", 0.7882, 0.25, 0.0304], ["Te", "2e", 0.9231, 0.25, 0.6379]], "relaxed_in": "r²SCAN+rVV10", "before_relaxation": {"source": "a calculated one from the Alexandria database", "space_group": "P2_1/m", "cell": {"a": 8.364, "b": 4.106, "c": 9.932, "beta": 103.87}, "sites": [["Li", "2e", 0.1465, 0.25, 0.1707], ["Ag", "2e", 0.4204, 0.25, 0.902], ["Hf", "2e", 0.8084, 0.25, 0.3241], ["Te", "2e", 0.4093, 0.25, 0.6256], ["Te", "2e", 0.7837, 0.25, 0.0281], ["Te", "2e", 0.927, 0.25, 0.6387]]}}, "values": {"formation_energy_eV_per_atom": -0.767, "energy_above_hull_meV_per_atom": 39, "cohesive_energy_eV_per_atom": 3.93, "band_gap_eV": 0.46, "gap_is_direct": false, "least_direct_gap_eV": 0.5, "density_g_per_cm3": 7.0, "volume_Å3_per_atom": 26.72, "magnetic_order": "none", "formation_energy_with_spin_orbit_eV_per_atom": -0.76, "band_gap_with_spin_orbit_eV": 0.32, "least_direct_gap_with_spin_orbit_eV": 0.36, "dimensions_of_bonding": 3, "is_polar": false, "nearest_neighbours_Å": {"Ag–Te": 2.7, "Hf–Te": 2.86, "Li–Te": 2.96}, "neighbours": {"Li": "5 Te (2 at 2.96, 2 at 2.97 and 1 at 3.08 Å) [LiTe₅ square pyramid]", "Ag": "4 Te (1 at 2.70, 2 at 2.82 and 1 at 2.96 Å), 2 Ag at 2.85 Å and 2 Hf at 3.29 Å [AgTe₄ tetrahedron, angles 93 to 121°]", "Hf": "6 Te at 2.86 to 3.01 Å and 2 Ag at 3.29 Å [HfTe₆ octahedron, angles 80 to 106°]", "Te1": "1 Ag at 2.70 Å and 2 Hf at 2.86 Å", "Te2": "3 Ag (2 at 2.82 and 1 at 2.96 Å), 1 Hf at 2.88 Å and 3 Li (2 at 2.97 and 1 at 3.08 Å)", "Te3": "3 Hf (2 at 2.95 and 1 at 3.01 Å) and 2 Li at 2.96 Å"}, "shortest_distances_of_other_pairs_Å": {"Li–Hf": 3.59, "Li–Ag": 3.74}, "lowest_mixture_of_other_formulas": [{"formula": "HfTe2", "space_group": "P-3m1", "share_of_atoms": 0.5, "formation_energy_eV_per_atom": -0.981, "structure_is_from": "the Materials Project"}, {"formula": "Ag2Te", "space_group": "P2_1/c", "share_of_atoms": 0.25, "formation_energy_eV_per_atom": -0.081, "structure_is_from": "the Materials Project"}, {"formula": "Li2Te", "space_group": "Fm-3m", "share_of_atoms": 0.25, "formation_energy_eV_per_atom": -1.178, "structure_is_from": "the Materials Project"}], "energy_above_that_mixture_meV_per_atom": 39}, "notes_on_the_results": {"notes": ["With a gap as narrow as this crystal's, r²SCAN+rVV10 can put the wrong valley lowest, as it does in Ge.", "Through its 5 Te, Li shares a face with 1 Hf, edges with 4 Li and 1 Ag, and corners with 7 Ag and 6 Hf. Through its 4 Te, Ag shares edges with 1 Li, 2 Ag and 2 Hf, and corners with 7 Li, 2 Ag (Ag–Te–Ag 93°) and 1 Hf. Through its 6 Te, Hf shares a face with 1 Li, edges with 2 Ag and 4 Hf, and corners with 6 Li and 1 Ag.", "No moments survive from a start with parallel spins.", "The band gap is indirect, from Γ to the zone-boundary point k = (0, 0, 0.5). The least direct gap lies at a point near k = (0.01, 0, −0.18). Here k is in the reciprocal axes of the conventional cell.", "Spin–orbit coupling changes the gap by at most a third, and on average narrows the direct gaps by under a third of the least one, so the bands are taken not to be inverted by it."], "on_the_method": {"known_error": "On compounds with a large volume per atom in our tests, it missed measured formation enthalpies by 0.06 eV per atom and volumes by 1.7% on average. Its competing phases and elements may have used any of our builds. Put on one zero, their energies agreed within 0.13 meV per atom in nine of ten, but about one magnetic run in fifty ended in another state."}}, "run_times": {"relaxation_and_ground_state": ["The learned potential PET-MAD, first guess at the structure, which DFT may not use (12 atoms): 12 s on 4 vCPUs (AMD EPYC).", "r²SCAN+rVV10 single point, 2 runs (12 atoms): 13 s (36 k-points) and 46 s (30 k-points, spin-polarised) on 4 vCPUs (Intel Xeon).", "r²SCAN+rVV10 single point, 2 runs (12 atoms): 8 s (120 k-points) and 12 s (144 k-points) on 16 vCPUs (Intel Xeon).", "r²SCAN+rVV10 relaxation (12 atoms, 60 k-points, 7 steps): 35 s on 16 vCPUs (Intel Xeon).", "r²SCAN+rVV10 single point with band energies, 4 runs (12 atoms, 84 k-points): from 10 s (bands at 10 k-points) to 29 s (bands at 142 k-points) on 16 vCPUs (Intel Xeon), summing to 61 s.", "r²SCAN+rVV10+SOC single point with band energies, 2 runs (12 atoms, 36 k-points): 19 s (with a search for the band edges over many further k-points) and 22 s (bands at 13 k-points) on 16 vCPUs (Intel Xeon).", "Together these used 47 vCPU-minutes."]}}